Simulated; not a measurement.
{"formula": "NaY(CO3)F2", "space_group": "Pnma", "property": "Raman spectrum", "method": {"name": "harmonic modes at Γ, from force constants, Born charges and Raman tensors by perturbation theory in r²SCAN, with Placzek's formula for a powder's areas at 532 nm and 300 K, off resonance", "program": "The DFT code, with our own scripts for the modes, their symmetries and their areas", "known_error": "In our tests on 40 insulators, half of 110 measured Raman lines were met within 1.4%, and nine in ten within 7%; the line of largest area was the one that is measured strongest in 8 of 10 crystals (whose spectra we took from memory), and no efficiency was set against a measured one."}, "notes": ["Strongest means of largest area. Widths aren't calculated, and a narrow line may stand taller.", "Only a few kinds of bond are examined in naming a mode's motion, so it may also stretch others.", "The remaining notes are on the crystal's structure and ground state.", "The gap in r²SCAN is typically 20 to 30% too narrow, by our tests."], "caution": "Some of these results are doubtful; see the notes after them.", "structure": {"cell": {"a": 6.309, "b": 6.955, "c": 9.157}, "sites": [["Na", "4c", 0.1699, 0.25, 0.2178], ["Y", "4c", 0.0113, 0.25, 0.5773], ["C", "4c", 0.4579, 0.25, 0.5585], ["O", "4c", 0.1571, 0.25, 0.9567], ["O", "4c", 0.3346, 0.25, 0.447], ["O", "4c", 0.3672, 0.25, 0.6858], ["F", "8d", 0.0437, 0.5605, 0.6307]], "relaxed_in": "r²SCAN", "starting_structure": "a measured one from the Crystallography Open Database"}, "values": {"lines_allowed_by_symmetry": 48, "strongest_line_cm-1": 1121, "strongest_line_percent_of_area": 17, "strongest_line_efficiency_1e-9_per_cm_per_sr": 17, "total_efficiency_1e-9_per_cm_per_sr": 99, "lines": [{"frequency_cm-1": 44, "symmetry": "B3g", "area_percent_of_strongest": null, "kinetic_energy_and_motion": "O 68%, F 17%"}, {"frequency_cm-1": 69, "symmetry": "Ag", "area_percent_of_strongest": 6, "kinetic_energy_and_motion": "Y 51%, O 23%"}, {"frequency_cm-1": 87, "symmetry": "B2g", "area_percent_of_strongest": "<1", "kinetic_energy_and_motion": "O 39%, Y 34%"}, {"frequency_cm-1": 89, "symmetry": "B1g", "area_percent_of_strongest": 88, "kinetic_energy_and_motion": "O 88%; turns CO₃ groups"}, {"frequency_cm-1": 108, "symmetry": "B1g", "area_percent_of_strongest": 7, "kinetic_energy_and_motion": "Na 73%"}, {"frequency_cm-1": 114, "symmetry": "B3g", "area_percent_of_strongest": 9, "kinetic_energy_and_motion": "Na 68%, O 30%"}, {"frequency_cm-1": 122, "symmetry": "B2g", "area_percent_of_strongest": 3, "kinetic_energy_and_motion": "Y 68%, O 21%"}, {"frequency_cm-1": 128, "symmetry": "B1g", "area_percent_of_strongest": 3, "kinetic_energy_and_motion": "O 63%, Y 15%; shifts CO₃ groups"}, {"frequency_cm-1": 128, "symmetry": "B3g", "area_percent_of_strongest": 44, "kinetic_energy_and_motion": "O 69%; shifts CO₃ groups"}, {"frequency_cm-1": 135, "symmetry": "Ag", "area_percent_of_strongest": 3, "kinetic_energy_and_motion": "Na 70%"}, {"frequency_cm-1": 148, "symmetry": "B1g", "area_percent_of_strongest": 12, "kinetic_energy_and_motion": "O 80%; turns CO₃ groups"}, {"frequency_cm-1": 167, "symmetry": "B2g", "area_percent_of_strongest": 14, "kinetic_energy_and_motion": "O 51%, Y 36%"}, {"frequency_cm-1": 172, "symmetry": "B3g", "area_percent_of_strongest": 13, "kinetic_energy_and_motion": "O 74%; turns CO₃ groups"}, {"frequency_cm-1": 184, "symmetry": "Ag", "area_percent_of_strongest": 13, "kinetic_energy_and_motion": "Y 88%"}, {"frequency_cm-1": 198, "symmetry": "Ag", "area_percent_of_strongest": 1, "kinetic_energy_and_motion": "O 46%, Na 35%"}, {"frequency_cm-1": 200, "symmetry": "B1g", "area_percent_of_strongest": 10, "kinetic_energy_and_motion": "F 89%"}, {"frequency_cm-1": 210, "symmetry": "Ag", "area_percent_of_strongest": 3, "kinetic_energy_and_motion": "F 49%, O 21%, Na 18%"}, {"frequency_cm-1": 211, "symmetry": "B2g", "area_percent_of_strongest": "<1", "kinetic_energy_and_motion": "F 71%"}, {"frequency_cm-1": 221, "symmetry": "B3g", "area_percent_of_strongest": 8, "kinetic_energy_and_motion": "F 63%, O 18%, Y 16%"}, {"frequency_cm-1": 225, "symmetry": "B2g", "area_percent_of_strongest": 1, "kinetic_energy_and_motion": "Na 80%"}, {"frequency_cm-1": 231, "symmetry": "B3g", "area_percent_of_strongest": 1, "kinetic_energy_and_motion": "Y 51%, F 32%, O 17%"}, {"frequency_cm-1": 250, "symmetry": "Ag", "area_percent_of_strongest": 7, "kinetic_energy_and_motion": "Na 59%, O 28%"}, {"frequency_cm-1": 262, "symmetry": "Ag", "area_percent_of_strongest": 14, "kinetic_energy_and_motion": "O 79%; shifts CO₃ groups"}, {"frequency_cm-1": 264, "symmetry": "B2g", "area_percent_of_strongest": "<1", "kinetic_energy_and_motion": "Na 63%, O 18%"}, {"frequency_cm-1": 268, "symmetry": "B1g", "area_percent_of_strongest": "<1", "kinetic_energy_and_motion": "Y 50%, F 20%, Na 16%"}, {"frequency_cm-1": 289, "symmetry": "Ag", "area_percent_of_strongest": 18, "kinetic_energy_and_motion": "O 53%, Y 28%; shifts CO₃ groups"}, {"frequency_cm-1": 291, "symmetry": "B2g", "area_percent_of_strongest": "<1", "kinetic_energy_and_motion": "O 53%, Y 21%; shifts CO₃ groups"}, {"frequency_cm-1": 297, "symmetry": "B3g", "area_percent_of_strongest": 30, "kinetic_energy_and_motion": "F 89%; stretches Y–F"}, {"frequency_cm-1": 300, "symmetry": "B2g", "area_percent_of_strongest": 1, "kinetic_energy_and_motion": "O 52%, Y 24%, F 18%; stretches Y–O"}, {"frequency_cm-1": 307, "symmetry": "B1g", "area_percent_of_strongest": "<1", "kinetic_energy_and_motion": "F 86%; stretches Y–F"}, {"frequency_cm-1": 310, "symmetry": "Ag", "area_percent_of_strongest": 24, "kinetic_energy_and_motion": "F 90%; stretches Y–F"}, {"frequency_cm-1": 325, "symmetry": "B2g", "area_percent_of_strongest": 7, "kinetic_energy_and_motion": "F 72%; stretches Y–F"}, {"frequency_cm-1": 356, "symmetry": "B3g", "area_percent_of_strongest": "<1", "kinetic_energy_and_motion": "F 81%, Y 19%; stretches Y–F"}, {"frequency_cm-1": 361, "symmetry": "B1g", "area_percent_of_strongest": "<1", "kinetic_energy_and_motion": "F 76%, Y 23%; stretches Y–F"}, {"frequency_cm-1": 424, "symmetry": "B2g", "area_percent_of_strongest": "<1", "kinetic_energy_and_motion": "F 96%; stretches Y–F"}, {"frequency_cm-1": 426, "symmetry": "Ag", "area_percent_of_strongest": 36, "kinetic_energy_and_motion": "F 98%; stretches Y–F"}, {"frequency_cm-1": 680, "symmetry": "Ag", "area_percent_of_strongest": "<1", "kinetic_energy_and_motion": "O 93%; bends CO₃ groups"}, {"frequency_cm-1": 692, "symmetry": "B2g", "area_percent_of_strongest": 3, "kinetic_energy_and_motion": "O 92%; bends CO₃ groups"}, {"frequency_cm-1": 769, "symmetry": "Ag", "area_percent_of_strongest": 23, "kinetic_energy_and_motion": "O 91%; bends CO₃ groups"}, {"frequency_cm-1": 780, "symmetry": "B2g", "area_percent_of_strongest": "<1", "kinetic_energy_and_motion": "O 90%; bends CO₃ groups"}, {"frequency_cm-1": 838, "symmetry": "B3g", "area_percent_of_strongest": "<1", "kinetic_energy_and_motion": "C 79%, O 21%; bends CO₃ groups"}, {"frequency_cm-1": 838, "symmetry": "B1g", "area_percent_of_strongest": "<1", "kinetic_energy_and_motion": "C 78%, O 22%; bends CO₃ groups"}, {"frequency_cm-1": 1121, "symmetry": "Ag", "area_percent_of_strongest": 100, "kinetic_energy_and_motion": "O 99%; stretches C–O symmetrically"}, {"frequency_cm-1": 1121, "symmetry": "B2g", "area_percent_of_strongest": "<1", "kinetic_energy_and_motion": "O 99%; stretches C–O symmetrically"}, {"frequency_cm-1": 1430, "symmetry": "Ag", "area_percent_of_strongest": 28, "kinetic_energy_and_motion": "C 72%, O 28%; stretches C–O antisymmetrically"}, {"frequency_cm-1": 1442, "symmetry": "B2g", "area_percent_of_strongest": 7, "kinetic_energy_and_motion": "C 71%, O 29%; stretches C–O antisymmetrically"}, {"frequency_cm-1": 1514, "symmetry": "Ag", "area_percent_of_strongest": 37, "kinetic_energy_and_motion": "C 73%, O 27%; stretches C–O antisymmetrically"}, {"frequency_cm-1": 1532, "symmetry": "B2g", "area_percent_of_strongest": "<1", "kinetic_energy_and_motion": "C 72%, O 28%; stretches C–O antisymmetrically"}], "optical_modes_by_where_symmetry_allows_them": {"Raman": "15Ag + 9B1g + 15B2g + 9B3g", "infrared": "14B1u + 8B2u + 14B3u", "neither Raman nor infrared": "9Au"}, "mean_electronic_permittivity": 2.45}, "ground_state": {"method": "r²SCAN", "program": "dft", "energy_above_hull_meV_per_atom": 0, "magnetic_order": "none"}, "notes_on_the_results": {"notes": ["Its lines under 50 cm⁻¹ aren't counted among the strongest, in the shares or in the efficiencies. They lie close to the laser's own line, and their areas go nearly as the inverse square of an unsure frequency. As calculated, and in percent of the strongest line above 50 cm⁻¹, the area is 196 at 44 cm⁻¹.", "The line at 89 cm⁻¹ is 88% as strong as the strongest, so a small error could make them change places.", "In the vibration at 1121 cm⁻¹, with the largest move of an atom taken as 0.1 Å, the first-order changes of length include +0.07 to +0.12 Å for C–O (1.26 to 1.30 Å long, and changing most at 1.30), −0.09 to 0.00 Å for Y–O (2.26 to 2.46 Å long, and changing most at 2.26) and −0.09 to +0.01 Å for Na–O (2.34 to 2.60 Å long, and changing most at 2.34).", "For the three strongest lines above 50 cm⁻¹, the sites with at least 15% of the kinetic energy are: O3 (35%), O2 (32%) and O1 (31%) in the Ag line at 1121 cm⁻¹; O1 (53%) and O2 (35%) in the B1g line at 89 cm⁻¹; O2 (49%) and O1 (18%) in the B3g line at 128 cm⁻¹. An element's sites are numbered in the structure's order.", "A separate calculation of its harmonic spectrum, by frozen waves, found no imaginary mode at its own wavevectors."]}, "run_times": {"this_property": ["r²SCAN DFPT Γ-point phonons, permittivity and Born charges with their ground state (32 atoms, 24 k-points, further k-points of its own for the field's response): 96 s on 16 vCPUs (Intel Xeon).", "r²SCAN DFPT Raman tensors and χ⁽²⁾ with their ground state (32 atoms, 18 k-points, further k-points of its own for the field's response): 37 s on 16 vCPUs (AMD EPYC).", "Together these used 35 vCPU-minutes."]}}